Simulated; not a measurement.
{"formula": "AgSe3", "space_group": "I4/mmm", "property": "plasma frequency and Fermi velocity", "method": {"name": "r²SCAN", "program": "The DFT code and BoltzTraP2 26.3.1", "known_error": "In our tests on 28 metals, its plasma frequencies missed the measured ones by 13% in the median and were mostly too high, most of all in the magnets Fe and FeSn, at 1.7 and 2.6 times the measured."}, "notes": ["BoltzTraP2 interpolated the bands from 10881 irreducible k-points. The sums over the Fermi surface are at 300 K, without spin–orbit coupling. The plasma frequency is Drude's, unscreened. All electrons are taken to have one mean free path λ, which isn't calculated. Correlations that make electrons heavier are left out."], "structure": {"cell": {"a": 5.512, "c": 5.589}, "sites": [["Ag", "2a", 0, 0, 0], ["Se", "2b", 0, 0, 0.5], ["Se", "4c", 0, 0.5, 0]], "relaxed_in": "r²SCAN", "starting_structure": "a calculated one from the Alexandria database"}, "values": {"plasma_frequency_eV": 7.69, "rms_fermi_velocity_1e5_m_per_s": 9.42, "resistivity_times_mean_free_path_1e-16_ohm_m2": 8.83, "lowest_plasma_frequency_eV": 7.49, "highest_plasma_frequency_eV": 7.78, "resistivity_times_mean_free_path_along_best_axis_1e-16_ohm_m2": 8.75, "resistivity_times_mean_free_path_along_worst_axis_1e-16_ohm_m2": 8.99}, "ground_state": {"method": "r²SCAN", "program": "dft", "energy_above_hull_meV_per_atom": 102, "magnetic_order": "none"}, "notes_on_the_results": {"notes": ["The plasma frequency is 7.78 eV in the ab plane and 7.49 along c, with a root mean square of 7.69. On their own k-mesh, these sums have 0.54 states per eV and atom at the Fermi level.", "The resistivity times λ is 8.75 × 10⁻¹⁶ Ω m² in the ab plane and 8.99 along c, with a harmonic mean of 8.83.", "The remaining notes are on the crystal's structure and ground state.", "The crystal's structure is within 0.1 Å of space group Im-3m."]}, "run_times": {"this_property": ["r²SCAN single point with band energies, 10 runs (4 atoms): from 10 s (8×8×8 k-mesh, bands at 94 k-points) to 50 s (2,304 k-points, bands at 320 k-points) on 4 vCPUs (Intel Xeon), summing to 4.7 min.", "r²SCAN single point with band energies, 17 runs (4 atoms): from 11 s (8×8×8 k-mesh, bands at 1,995 k-points) to 34 s (2,304 k-points, bands at 2,177 k-points) on 16 vCPUs (Intel Xeon), summing to 5.7 min.", "BoltzTraP2, band interpolation and Boltzmann transport, 4 runs (4 atoms, 5 bands): from 11 s (550 irreducible k-points) to 30 s (1,470 irreducible k-points) on 4 vCPUs (AMD EPYC), summing to 66 s.", "BoltzTraP2, band interpolation and Boltzmann transport, 2 runs (4 atoms, 5 bands): 81 s (3,991 irreducible k-points) and 10 min (10,881 irreducible k-points) on 32 vCPUs (AMD EPYC).", "Together these used 8.2 vCPU-hours."]}}